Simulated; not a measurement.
{"formula": "Ga2Sn2S5", "space_group": "Pna2_1", "property": "relaxed structure and ground state", "method": {"name": "r²SCAN+D3", "program": "dft", "in_general": "The crystal is relaxed with density functional theory in a plane-wave PAW code, using r²SCAN+D3, with spin. That is r²SCAN, a meta-GGA functional, with the D3(BJ) correction for dispersion forces. DFT starts from a learned potential's guess (PET-MAD or PET-OMat) where that lies near the starting structure, and from the starting structure too where the guess goes far. A few collinear magnetic orders are tried wherever a moment survives, and the relaxation keeps the starting symmetry unless such an order lowers it. All this is at 0 K, for perfectly ordered crystals, without zero-point energy, spin–orbit coupling or a Hubbard U. D3 adds an attraction between pairs of atoms, whose strength goes by their elements and their numbers of neighbours. It is used with Becke–Johnson damping and without its three-body term. D4 has one, but its pair terms differ too, since they depend on charges and have other fitted numbers. In the binding between layers, chains or molecules, that difference outweighed the triples in about half of 38 crystals that we compared. For some elements the pairs' strength can change abruptly with the number of neighbours, which put steps of up to 75 meV per atom in the energies of their measured crystals as we scaled the cells. Such steps turned up with Cr, Mn, Fe, Co, Ni, Ge, Mo, Tc, Ru, Pd, In, Sn, W, Re, Tl and Pb, though seldom with some of them."}, "notes": ["The dispersion term of r²SCAN+D3 can change abruptly with an atom's number of neighbours. As we scaled measured crystals' cells, this put steps of up to 6 meV per atom in the energies of some with Sn. We didn't check this crystal or its elements' references for such a step. One could make its cell and energy wrong."], "values": {"volume_Å3_per_atom": 23.44, "density_g_per_cm3": 4.23, "formation_energy_eV_per_atom": -0.7, "band_gap_eV": 1.88, "least_direct_gap_eV": 1.94, "magnetic_order": "none"}, "structure": {"cell": {"a": 12.416, "b": 6.254, "c": 10.869}, "sites": [["Ga", "4a", 0.1809, 0.15, 0], ["Ga", "4a", 0.2314, 0.6425, 0.168], ["Sn", "4a", 0.0215, 0.445, 0.5255], ["Sn", "4a", 0.0415, 0.0525, 0.3], ["S", "4a", 0.0038, 0.1413, 0.0591], ["S", "4a", 0.0591, 0.6436, 0.2449], ["S", "4a", 0.1728, 0.9699, 0.8166], ["S", "4a", 0.213, 0.4896, 0.6456], ["S", "4a", 0.2272, 0.4946, 0.9787]], "relaxed_in": "r²SCAN+D3", "starting_structure": "a measured one from the Crystallography Open Database", "before_relaxation": {"space_group": "Pna2_1", "cell": {"a": 12.41, "b": 6.22, "c": 10.88}, "sites": [["Ga", "4a", 0.1804, 0.145, 0], ["Ga", "4a", 0.2321, 0.6374, 0.1695], ["Sn", "4a", 0.0212, 0.4455, 0.527], ["Sn", "4a", 0.0452, 0.0508, 0.3004], ["S", "4a", 0.0031, 0.138, 0.0578], ["S", "4a", 0.0595, 0.6377, 0.246], ["S", "4a", 0.1711, 0.964, 0.8156], ["S", "4a", 0.2142, 0.4879, 0.6471], ["S", "4a", 0.2271, 0.4934, 0.9778]]}}, "measured": ["Measured at an unlisted temperature: a = 12.410 Å, b = 6.220 Å and c = 10.880 Å (Acta Crystallographica C 39, 814, 1983; COD 2020143). The relaxed volume is 0.5% larger. In the measured cell, the relaxed fractional coordinates put every atom within 0.05 Å of its measured place."], "notes_on_the_results": {"notes": ["Relaxed Ga₂Sn₂S₅: space group Pna2_1, 36 atoms in the primitive cell, 23.44 Å³ per atom, 4.23 g/cm³", "Neighbours: Ga1 and Ga2 have 4 S at 2.24 to 2.30 Å [GaS₄ tetrahedron, angles 101 to 118°]. Sn1 has 5 S (3 at 2.63 to 2.73 and 2 at 3.15 to 3.33 Å) [1 more S at 3.70 Å]. Sn2 has 4 S (3 at 2.64 to 2.72 and 1 at 3.12 Å) [SnS₄, all to one side, with angles of 75 to 157°; 2 more S at 3.49 to 3.50 Å]. S1 and S2 have 1 Ga at 2.29 to 2.30 Å and 3 Sn (2 at 2.63 to 2.72 and 1 at 3.12 to 3.33 Å). S3 and S4 have 2 Ga at 2.28 to 2.29 Å (108 to 111° apart) and 1 Sn at 2.67 to 2.73 Å. S5 has 2 Ga at 2.24 and 2.26 Å (108° apart) and 1 Sn at 3.15 Å. The shortest Sn–Sn distance is 3.48 Å, Ga–Sn 3.54 Å and Ga–Ga 3.63 Å.", "Formation energy: −0.700 eV per atom, from α-Ga (space group Cmce), grey Sn (space group Fd-3m) and orthorhombic S₈ (space group Fddd).", "Magnetism: no moments survive from a start with parallel spins.", "Band gap (r²SCAN+D3): 1.88 eV, indirect, from a point near k = (0, 0.19, 0) to a point near k = (0.33, 0.33, 0). At their nearest, the two edges' k-points lie 0.22 Å⁻¹ apart. The least direct gap is 1.94 eV, at a point near k = (0, 0.28, 0). Here k is in the reciprocal axes of the conventional cell."]}, "run_times": {"this_calculation": ["The learned potential PET-MAD, first guess at the structure, which DFT may not use (36 atoms): 17 s on 4 vCPUs (AMD EPYC).", "r²SCAN+D3 single point, 2 runs (36 atoms): 18 s (12 k-points, spin-polarised) and 19 s (54 k-points) on 16 vCPUs (AMD EPYC).", "r²SCAN+D3 relaxation (36 atoms, 12 k-points, 7 steps): 23 s on 16 vCPUs (AMD EPYC).", "r²SCAN+D3 single point with band energies, 3 runs (36 atoms, 12 k-points): from 14 s (bands at 7 k-points) to 34 s (bands at 48 k-points) on 16 vCPUs (AMD EPYC), summing to 76 s.", "s-dftd3, D3 dispersion energies at several volumes (36 atoms): 1 s on 4 vCPUs (Intel Xeon).", "Together these used 37 vCPU-minutes."]}}